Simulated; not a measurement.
{"formula": "PbFe3(PO4)(SO4)(OH)6", "space_group": "R3m", "property": "relaxed structure and formation energy", "method": {"name": "r²SCAN+U (U = 2.5 eV on Fe)", "program": "our DFT code", "known_error": "On oxides and halides with a U in our tests, it missed measured formation enthalpies by 0.03 eV per atom and volumes by 1% on average. Its competing phases and elements may have used any of our builds. Put on one zero, their energies agreed within 0.13 meV per atom in nine of ten, but about one magnetic run in fifty ended in another state."}, "notes": ["The values with spin–orbit coupling rest on a further run, with no atom moved and the spins started along c. All the others leave it out. In our tests on six compounds, our DFT code and VASP differed by 0.01 eV per atom on average in the coupling's effect on the formation energy.", "The hull is built from a list of measured and predicted phases of these elements, in the same method. Most of those were relaxed by a learned potential and then loosely by DFT, which in a few left the potential's cell as it was.", "The energies of the metals with a U, and of O₂, F₂ and Cl₂, each have a shift that is fitted to measured formation enthalpies.", "The formation energy leaves out zero-point energy, which matters with so much hydrogen.", "A label such as H1 counts that element's sites, in the structure's order.", "Our list of phases has no other structure of this formula, so none was compared.", "Its gap is called direct or indirect in the zone of the magnetic cell, which is twice as large as the crystal's primitive cell and folds its bands.", "In our tests on oxides, the gap in r²SCAN with a U missed measured ones by 0.5 eV on average, and was about as often too wide as too narrow.", "r²SCAN+U can choose the wrong magnetic order, or give one to a crystal that really has none."], "caution": "Some of these results are doubtful; see the notes after them.", "structure": {"cell": {"a": 7.317, "c": 16.776}, "sites": [["Pb", "3a", 0, 0, -0.0021], ["Fe", "9b", 0.164, 0.836, 0.8279], ["H", "9b", 0.1337, 0.8663, 0.556], ["H", "9b", 0.1978, 0.8022, 0.1083], ["P", "3a", 0, 0, 0.6843], ["S", "3a", 0, 0, 0.3091], ["O", "3a", 0, 0, 0.3967], ["O", "3a", 0, 0, 0.5937], ["O", "9b", 0.1144, 0.8856, 0.7172], ["O", "9b", 0.1264, 0.8736, 0.1303], ["O", "9b", 0.207, 0.793, 0.5357], ["O", "9b", 0.2229, 0.7771, 0.9461]], "relaxed_in": "r²SCAN+U (U = 2.5 eV on Fe)", "before_relaxation": {"source": "a measured one from the Crystallography Open Database", "space_group": "R3m", "cell": {"a": 7.28, "c": 16.821}, "sites": [["Pb", "3a", 0, 0, 0], ["Fe", "9b", 0.1654, 0.8346, 0.8331], ["H", "9b", 0.1413, 0.8587, 0.5477], ["H", "9b", 0.194, 0.806, 0.108], ["P", "3a", 0, 0, 0.6856], ["S", "3a", 0, 0, 0.3098], ["O", "3a", 0, 0, 0.3967], ["O", "3a", 0, 0, 0.5949], ["O", "9b", 0.1117, 0.8883, 0.7227], ["O", "9b", 0.1264, 0.8736, 0.1258], ["O", "9b", 0.2069, 0.7931, 0.5294], ["O", "9b", 0.2191, 0.7809, 0.9496]]}}, "values": {"formation_energy_eV_per_atom": -1.625, "energy_above_hull_meV_per_atom": 0, "band_gap_eV": 2.68, "gap_is_direct": true, "least_direct_gap_eV": 2.68, "density_g_per_cm3": 4.28, "volume_Å3_per_atom": 9.97, "magnetic_order": "antiferromagnetic", "kind_of_order_is_decided_in_this_method": true, "net_moment_μB_per_formula_unit": 0.0, "formation_energy_with_spin_orbit_eV_per_atom": -1.61, "band_gap_with_spin_orbit_eV": 2.67, "dimensions_of_bonding": 3, "is_polar": true, "nearest_neighbours_Å": {"H–O": 0.98, "S–O": 1.47, "P–O": 1.52, "Fe–O": 1.96, "Pb–O": 2.69}, "neighbours": {"Pb": "12 O at 2.69 to 2.96 Å [PbO₁₂ icosahedron]", "Fe": "6 O at 1.96 to 2.12 Å [FeO₆ octahedron, angles 84 to 97°]", "H1 and H2": "1 O at 0.98 to 0.99 Å, facing 1 O at 1.81 to 1.88 Å (O–H···O 179 to 180°)", "P": "4 O (1 at 1.52 and 3 at 1.55 Å)", "S": "4 O (1 at 1.47 and 3 at 1.48 Å)", "O1": "1 S at 1.47 Å", "O2": "1 P at 1.52 Å", "O3": "1 P at 1.55 Å, 1 Fe at 1.96 Å (P–O–Fe 130°) and 1 Pb at 2.91 Å", "O4 and O5": "1 H at 0.98 to 0.99 Å, 2 Fe at 2.00 to 2.01 Å (Fe–O–Fe 127 to 137°) and 1 Pb at 2.69 to 2.74 Å", "O6": "1 S at 1.48 Å, 1 Fe at 2.12 Å (S–O–Fe 130°) and 1 Pb at 2.96 Å"}, "shortest_distances_of_other_pairs_Å": {"Pb–Fe": 3.48, "Fe–Fe": 3.6}, "lowest_mixture_of_other_formulas": [{"formula": "FePO4·2H2O", "space_group": "Pbca", "share_of_atoms": 0.462, "formation_energy_eV_per_atom": -1.667, "structure_is_from": "the Materials Project"}, {"formula": "FeO(OH)", "space_group": "Pnma", "share_of_atoms": 0.308, "formation_energy_eV_per_atom": -1.488, "structure_is_from": "the Materials Project"}, {"formula": "PbSO4", "space_group": "Pnma", "share_of_atoms": 0.231, "formation_energy_eV_per_atom": -1.686}], "energy_above_that_mixture_meV_per_atom": -8}, "measured": ["Measured at an unlisted temperature: a = 7.280 Å and c = 16.821 Å (Neues Jahrbuch für Mineralogie, Monatshefte, page 71, 1987; COD 9009332). The relaxed volume is 0.8% larger. In the measured cell, the relaxed fractional coordinates put every atom but H within 0.12 Å of its measured place, and every H within 0.18 Å. A measured place of H is often rough, above all where it was found with X-rays, which hardly see H and put it too near the atom that it is bonded to.", "Measured: density 4.295 g/cm³ (corkite).", "Measured: volume 9.90 Å³/atom (diffraction)."], "notes_on_the_results": {"notes": ["DFT reaches this structure both by itself and after a learned potential has taken the relaxation's first steps. No distortion of lower symmetry was looked for, except any that an order of spins or orbitals brings, so the crystal may be unstable against one.", "Through its 12 O, Pb shares faces with 6 Fe, and corners with 3 P and 3 S. Through its 6 O, Fe shares faces with 2 Pb, and corners with 4 Fe (Fe–O–Fe 127 to 137°), 1 P and 1 S. Through its 4 O, P shares corners with 3 Pb and 3 Fe. Through its 4 O, S shares corners with 3 Pb and 3 Fe.", "The formation energy is relative to fcc Pb, Fe's fitted energy, H₂ molecules, black P (measured enthalpies usually start from red P or else from white P, which lies higher), orthorhombic S₈ and O₂'s fitted energy.", "The relaxed crystal is itself among the listed phases, one from the Materials Project, and the Materials Project or the COD lists a sample in its space group.", "A non-collinear magnetic order, of which none was calculated, is likely to be lower.", "In its magnetic order, a distortion shifts atoms by up to 0.08 Å, which is averaged out in the structure that is given. Before that averaging, 2/3 of Fe has 6 O at 1.97 to 2.11 Å and 1/3 has 6 O at 1.95 to 2.14 Å.", "Occupations of the d shells' natural orbitals, out of 1 for each spin, with U = 2.5 eV on Fe: Fe, majority 1.00 × 3, 0.99 × 2 and minority 0.26, 0.23, 0.09 × 2, 0.04."]}, "run_times": {"relaxation_and_ground_state": ["The learned potential PET-OMat, first guess at the structure, which DFT may not use (26 atoms): 12 s on 4 vCPUs (AMD EPYC).", "Our DFT code, r²SCAN+U single point, 5 runs (26 atoms, spin-polarised): from 19 s (50 k-points, light settings) to 27 s (50 k-points) on 4 vCPUs (AMD EPYC), summing to 1.9 min.", "Our DFT code, r²SCAN+U single point, 8 runs (spin-polarised, light settings): from 9 s (26 atoms, 50 k-points) to 27 s (52 atoms, 32 k-points) on 16 vCPUs (AMD EPYC), summing to 2.5 min.", "Our DFT code, r²SCAN+U relaxation, 8 runs (spin-polarised): from 14 s (26 atoms, 3×3×3 k-mesh, 8 steps) to 2.0 min (52 atoms, 108 k-points, 2 steps) on 16 vCPUs (AMD EPYC), summing to 5.9 min.", "Our DFT code, r²SCAN+U search for the lowest filling of the orbitals (26 atoms, 16 k-points, spin-polarised, light settings): 41 s on 4 vCPUs (AMD EPYC).", "Our DFT code, r²SCAN+U single point (26 atoms, 50 k-points, light settings): 18 s on 4 vCPUs (AMD EPYC).", "Our DFT code, r²SCAN+U single point with band energies, 3 runs (52 atoms, spin-polarised): from 36 s (18 k-points, bands at 11 k-points) to 4.3 min (108 k-points, bands at 88 k-points) on 16 vCPUs (AMD EPYC), summing to 7.3 min.", "Our DFT code, r²SCAN+U+SOC single point with band energies (52 atoms, 18 k-points, bands at 11 k-points): 10 min on 16 vCPUs (AMD EPYC).", "Together these used 7.2 vCPU-hours."]}}